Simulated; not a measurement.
{"material": "amorphous Sn₆Se₉₄", "family": "infrared chalcogenide glasses", "design": {"base": "Se", "second": "Sn", "second_percent": 6, "third": null, "third_percent": 0, "fourth": null, "fourth_percent": 0}, "nominal_atomic_percent": {"Se": 94.0, "Sn": 6.0}, "method": "A learned potential (a NEP) cooled 6 melts of about 100 atoms (starting temperature 1200 K) at 0.7 K/ps, under 0.3 GPa, and another, PET-MAD, annealed them. r²SCAN+rVV10 then relaxed each glass's atoms and volume at 0 K. The melts were cooled under a load, which was chosen to bring six trial glasses near their measured densities. So fast a quench leaves more disorder than a real glass has, and the composition may really crystallise or unmix. VASP then calculated the cells in r²SCAN+rVV10 at one k-point, without spin. A learned potential proposes how the ions follow a strain or a field, and directions in which it slides are pinned. That can leave one cell's modulus a fifth too high. The moduli are Voigt's averages, an upper bound. Neighbours are counted within 0.4 Å of the sum of their covalent radii but not across four-membered rings, and their means are over the atoms. The mean bond length averages each kind of bond's median. The formation energy is from the elements' crystals and molecules, with no correction. The electrons' responses are plain r²SCAN's. The spectrum is of independent electrons on a finer mesh, with the empty bands raised by HSE06's shift. Tauc's line is fitted where α is 100,000 to 400,000 per cm. The index is at 1550 nm, from that spectrum alone. The index leaves out the defects' absorption, below the Tauc gap or under 0.25 eV in r²SCAN. A nearly gapless cell's index can be a fifth from the others'.", "check_against_measurements": {"summary": "Against measurements on chalcogenide films and glasses, this method's mean error, and its root-mean-square error in a change, were: density 3% low and 4% (32 cases, and 1 with no value); Young's modulus 14% low and 20% (32 cases); index 7% high and 11% (18 cases); dielectric constant κ 4% high and 24% (8 cases, and 2 with no value); Tauc gap 22% low and 29% (27 cases). Over amorphous materials of all sorts, they were 1% high and 2% for 50 bond lengths, and 1% high and 13% for 53 coordination numbers. Between like materials the Tauc gap did no better than predicting no change. There were too few cases to judge dielectric constant κ. No formation energy or thermal conductivity was compared.", "properties": {"density": {"bar": "met", "least_change_taken_as_resolved": "10%"}, "Young's modulus": {"bar": "missed, with an error in a change of 20%, against a bar of 13% and 44% for predicting no change", "least_change_taken_as_resolved": "22%"}, "refractive index": {"bar": "missed, with an error in a change of 11%, against a bar of 3.5% and 22% for predicting no change", "least_change_taken_as_resolved": "13%"}, "mean bond length": {"bar": "missed, with an error in a change of 2.7% among films, against a bar of 2% and 22% for predicting no change", "least_change_taken_as_resolved": "4%"}, "mean coordination number": {"bar": "missed, with an error in a change of 13% (15% among films), against a bar of 10% and 69% for predicting no change", "least_change_taken_as_resolved": "17%"}}, "failed": {"Tauc gap, between like materials": "an error in a change of 29%, against a bar of 9% and 24% for predicting no change"}}, "remarks": ["Tauc's line is fitted to the cells' mean r²SCAN spectrum of independent electrons, raised by that much, where α is 100,000 to 400,000 cm⁻¹."], "density_g_per_cm3": {"mean": 4.336, "standard_error": 0.041, "cells": 6}, "youngs_modulus_gpa": {"mean": 12.001, "standard_error": 0.725, "cells": 6}, "refractive_index": {"mean": 2.643, "standard_error": 0.028, "cells": 4}, "static_dielectric_constant": {"mean": 8.48, "standard_error": 0.318, "cells": 4}, "tauc_gap_ev": {"mean": 1.439, "standard_error": 0.025, "cells": 4}, "mean_coordination": {"mean": 2.133, "standard_error": 0.008, "cells": 6}, "mean_bond_length_angstrom": {"mean": 2.408, "standard_error": 0.001, "cells": 6}, "formation_energy_ev_per_atom": {"mean": 0.027, "standard_error": 0.003, "cells": 6}, "neighbours": {"Se": {"Se": {"number": 1.748, "median_distance_angstrom": 2.356}, "Sn": {"number": 0.261, "median_distance_angstrom": 2.581}}, "Sn": {"Se": {"number": 4.083, "median_distance_angstrom": 2.581}}}, "spectrum": {"note": "Near and below the gap it includes the defect states that so fast a quench leaves.", "photon_energy_ev": [0.4, 0.9, 1.4, 1.9, 2.4, 2.9, 3.4, 3.9, 4.4], "epsilon_2": [0.0, 0.0, 0.0, 0.806, 4.234, 6.568, 7.587, 7.926, 7.223]}, "notes_on_the_results": {"remarks": ["HSE06's highest filled and lowest empty levels at Γ, which may be a defect's, lie 1.66, 1.92, 1.70, 1.63 eV apart in the cells. It puts the six levels on each side of the gap 0.60 eV further apart, on average, than r²SCAN does.", "The cells' own indices are 2.673, 2.557, 2.670, 2.669, and those cells' mean density is 4.322 g/cm³."]}, "run_times": ["melt and quench on a learned NEP in LAMMPS, and an anneal on PET-MAD-S 1.6, 6 runs (100 atoms): 652 to 1,122 s each on 4 vCPUs (AMD EPYC, Intel Xeon).", "r²SCAN+rVV10 relaxation in VASP, 6 runs (100 atoms): 665 to 2,803 s each on 16 vCPUs (AMD EPYC).", "r²SCAN response to a field in VASP, 4 runs (100 atoms): 1,086 to 2,919 s each on 16 vCPUs (AMD EPYC, Intel Xeon).", "r²SCAN+rVV10 force constants in VASP, 4 runs (100 atoms): 494 to 784 s each on 16 vCPUs (AMD EPYC, Intel Xeon).", "r²SCAN+rVV10 elastic constants in VASP, 6 runs (100 atoms): 720 to 1,151 s each on 16 vCPUs (AMD EPYC, Intel Xeon).", "HSE06 levels in VASP, 4 runs (100 atoms): 161 to 233 s each on 16 vCPUs (Intel Xeon).", "r²SCAN optical spectrum in VASP, 4 runs (100 atoms): 527 to 688 s each on 16 vCPUs (AMD EPYC, Intel Xeon)."]}